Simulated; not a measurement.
{"formula": "ScNb2Mn9", "space_group": "C2/m", "property": "Bader charges", "method": {"name": "r²SCAN, with Bader's analysis of the density", "program": "our DFT code", "known_error": "In our tests on over 100 crystals, our DFT code's and VASP's mean charges of an element differed by 0.01 e in the median, and by about 0.3 e at most, in perchlorates, where our DFT code's match a calculation with all the electrons."}, "notes": ["A Bader charge is not an oxidation state: in a salt it's usually smaller, and in an alloy it also counts how the atoms share the space.", "Our own script averages the atoms' charges, and gives any maximum of the density on a bond between two like atoms of a non-metal or metalloid to those atoms.", "Electrons between the atoms, as in an electride, count as an atom's unless the density has a maximum there.", "The remaining notes are on the crystal's structure and ground state.", "r²SCAN can give a metal moments that are too large, or that the real one lacks, and can choose the wrong order.", "r²SCAN's large moments on Mn made several metals' volumes over 5% too large in our tests."], "structure": {"cell": {"a": 8.708, "b": 5.111, "c": 8.675, "beta": 110.2}, "sites": [["Sc", "2a", 0, 0, 0], ["Nb", "4i", 0.1295, 0, 0.4255], ["Mn", "2d", 0, 0.5, 0.5], ["Mn", "4i", 0.3367, 0, 0.0111], ["Mn", "4i", 0.407, 0, 0.733], ["Mn", "8j", 0.1729, 0.2476, 0.7446]], "relaxed_in": "r²SCAN", "starting_structure": "a calculated one from the Alexandria database"}, "values": {"mean_charges_e": {"Sc": 1.56, "Nb": 0.64, "Mn": -0.32}, "mean_basin_volumes_Å3": {"Sc": 11.8, "Nb": 17.2, "Mn": 15.0}}, "ground_state": {"method": "r²SCAN", "program": "our DFT code", "energy_above_hull_meV_per_atom": 69, "magnetic_order": "antiferromagnetic"}, "notes_on_the_results": {"notes": ["The remaining notes are on the crystal's structure and ground state.", "The crystal's relaxation began in space group R-3m with 12 atoms in the primitive cell, and didn't keep that symmetry."]}, "run_times": {"this_property": ["Our DFT code, r²SCAN single point with Bader charges (24 atoms, 270 k-points, spin-polarised): 1.7 min on 16 vCPUs (AMD EPYC)."]}}